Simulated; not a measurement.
{"formula": "Cs2NaAsCl6", "space_group": "Fm-3m", "property": "band gap", "method": {"name": "HSE06, without phonons or spin–orbit coupling, but for the values that name the coupling", "program": "dft", "known_error": "In our tests on 150 semiconductors to which it gave 1 to 4 eV, HSE06 missed the measured gap by 0.3 eV on average, and was up to about 1 eV too narrow in ionic ones."}, "structure": {"cell": {"a": 10.423}, "sites": [["Cs", "8c", 0.25, 0.25, 0.25], ["Na", "4a", 0, 0, 0], ["As", "4b", 0.5, 0.5, 0.5], ["Cl", "24e", 0.2608, 0, 0]], "relaxed_in": "r²SCAN+rVV10", "starting_structure": "a calculated one from the Open Quantum Materials Database"}, "values": {"band_gap_eV": 3.94, "gap_type": "indirect", "valence_top_at": "W", "conduction_bottom_at": "L", "least_direct_gap_eV": 4.14, "least_direct_gap_at": "L", "band_gap_with_spin_orbit_eV": 3.93}, "ground_state": {"method": "r²SCAN+rVV10", "program": "dft", "energy_above_hull_meV_per_atom": 11, "band_gap_eV": 3.34, "magnetic_order": "none"}, "notes_on_the_results": {"notes": ["The gap with spin–orbit coupling is HSE06's, less the 0.01 eV that the coupling takes from the gap in r²SCAN on this structure."]}, "run_times": {"this_property": ["HSE06 single point with band energies (10 atoms, 16 k-points, bands at 2 k-points): 10 s on 16 vCPUs (Intel Xeon).", "r²SCAN single point, 2 runs (10 atoms): 5 s (3×3×3 k-mesh) and 13 s (5×5×5 k-mesh) on 4 vCPUs (Intel Xeon).", "r²SCAN single point with band energies, 2 runs (10 atoms, 3×3×3 k-mesh): 15 s (bands at 13 k-points) and 18 s (bands at 22 k-points) on 4 vCPUs (Intel Xeon).", "r²SCAN+SOC single point with band energies (10 atoms, 3×3×3 k-mesh, with a search for the band edges over many further k-points): 9 s on 16 vCPUs (Intel Xeon).", "Together these used 8.5 vCPU-minutes.", "Of these, the runs added for a study of the band edges with spin–orbit coupling (methods run: r²SCAN, r²SCAN+SOC) used 5.8 vCPU-minutes.", "A calculation may also rest on runs that weren't added for it."]}}